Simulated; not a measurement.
{"formula": "BaIr2Ge2", "space_group": "I4/mmm", "property": "optical response and colour of a metal", "method": {"name": "r²SCAN", "program": "dft", "known_error": "In our tests on 21 metals, its reflectance near 633 nm missed the measured one by 4 percentage points in the median, but by 19 to 28 in copper, TiN and AuAl₂, and in an earlier test by 38 in VN."}, "notes": ["The spectrum is that of independent particles, without local fields or spin–orbit coupling. The free electrons' damping isn't calculated, but taken as 0.1 eV. The transitions between bands are smeared by 0.1 eV, and their lifetimes, which would smooth peaks and dips, are left out.", "A reflectance is a flat surface's at normal incidence, and the colour is that of its mirror reflection in daylight. They and ε are means over polarisations. The film is free-standing and has that mean ε, and the sunlight is AM1.5G. The sphere is far smaller than the wavelength, and a value for a range is a mean over photon energy. The dip is the lowest clear local minimum from 390 to 750 nm, and its place is only rough.", "The lowest plasmon is taken as the first energy at which ε₁ rises through zero with an ε₂ under 2, or under 5 if that zero is sharp. The strongest peak of energy loss can lie far higher. Over 8 eV ε₁ often grazes zero, so the plasmon can be many eV wide, and another zero could have counted. Its energy hasn't been tested against measurement."], "structure": {"cell": {"a": 4.192, "c": 12.153}, "sites": [["Ba", "2a", 0, 0, 0], ["Ir", "4d", 0, 0.5, 0.25], ["Ge", "4e", 0, 0, 0.3541]], "relaxed_in": "r²SCAN", "starting_structure": "a calculated one from the Open Quantum Materials Database"}, "values": {"unscreened_plasma_energy_of_free_electrons_eV": 3.09, "least_unscreened_plasma_energy_over_polarisations_eV": 2.62, "polarisation_of_plasmon_and_onset": "along c", "lowest_plasmon_eV": 12.45, "interband_onset_eV": null, "reflectance_percent": {"450 nm": 43, "550 nm": 41, "633 nm": 50, "650 nm": 52}, "permittivity_at_633_nm": {"ε1": 1.5, "ε2": 15}, "dip_in_reflectance": {"wavelength_nm": 400, "reflectance_percent": 36}, "interband_ε2": {"0.5 eV": 18, "0.75 eV": 16, "1 eV": 15, "1.25 eV": 17, "1.5 eV": 18, "2 eV": 13, "3 eV": 10, "5 eV": 6.7}, "colour_CIELAB": {"L*": 71, "a*": 7, "b*": 1, "C*": 7}, "sunlight_absorbed_by_an_opaque_piece_percent": 52, "daylight_through_a_10_nm_film_percent": 34, "width_of_hyperbolic_range_eV": 0.0, "absorption_of_a_small_sphere_in_water_um2_per_um3": {"400 to 700 nm": 17, "700 to 1350 nm": 5.3}, "mean_interband_ε2_from_800_to_2500_nm": 17}, "ground_state": {"method": "r²SCAN", "program": "dft", "energy_above_hull_meV_per_atom": 0, "magnetic_order": "none"}, "notes_on_the_results": {"notes": ["The free electrons' plasma energy is 3.09 eV (2.6 across c and 3.9 along c). The plasmon is given for light polarised along c, where the crystal conducts best. That polarisation's ε₁ first rises through zero at 1.13 eV, but with an ε₂ of 17 that is too damped to count as a plasmon. The lowest zero that is sharp, or has little loss, is the plasmon at 12.45 eV.", "Up to 8 eV, the mean ε₂ of the transitions between bands has local peaks of 22 at 1.7 eV and 14 at 3.3 eV. For light polarised along c, the ε₂ of the transitions between bands is already over 1 at 0.3 eV, the lowest energy that is looked at, so no onset is given. A clear window, in which it stays under 1 just above the plasmon, is looked for only where the plasmon lies under 5 eV.", "At 633 nm, by axis, ε is 4.6 + 17i across c and −4.8 + 9.0i along c. Depending on the polarisation, it reflects 48% across c and 55% along c, a contrast of 7 points.", "Between 0.5 and 5 eV, a small sphere of it in water absorbs with its most prominent peak at 2.25 eV, where its cross-section for each volume is 18 μm² per μm³ and ε is −0.53 + 5.7i for the polarisation that absorbs most. By 5 eV that cross-section has risen further, to 52. The sphere's plasmon needs ε₁ near −3.5 and a small ε₂.", "From 3.66 eV to 4.73 eV, ε₁ is negative for one polarisation and positive for another, and that is the widest of several such stretches. But to count as hyperbolic it has to be larger in size than ε₂ in both, and no such range is 0.05 eV wide. Within that stretch it comes nearest at 4.36 eV, where ε is −1.8 + 7.9i across c and 3.8 + 5.6i along c."]}, "run_times": {"this_property": ["r²SCAN single point with independent-particle optics (5 atoms, 576 k-points, 46 empty bands): 11 min on 4 vCPUs (AMD EPYC)."]}}